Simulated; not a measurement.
{"material": "amorphous SiO₂/largely crystalline HfO₂ with an oxide layer of 75% Gd and 25% Zr", "family": "dipole layers between amorphous silica and largely crystalline hafnia", "design": {"dopant": "Zr", "codopant": "Gd", "share": 75}, "added_cations_1e14_per_cm2": {"Gd": 5.44, "Zr": 1.81}, "method": "Learned potentials made this structure. NEP89 quenched the two films, and PET-MAD relaxed them, and then, with every mass set to 25 u, melted the middle of the stack at 5000 K, held it at 3200 K for 4.5 ps, cooled it to 1400 K in 9 ps and then to 100 K, and relaxed it. r²SCAN in VASP at 420 eV (PAW, Γ point, dipole correction) then relaxed it for up to 12 steps, towards 0.12 eV/Å. Atoms tagged 0 stayed where the potentials put them, and those tagged 2 moved as one body. A threshold shift is the vacuum step of a blank, which is the same stack with a layer of HfO₂, less this stack's. The learned potential is poor for open 4f shells, so it melted Y in place of Gd, and only the DFT relaxation tells the two apart. There Gd is trivalent, with its 4f electrons held in the core, so their levels are left out of the gap. Our DFT code has no PAW file of Eu, Gd or Yb with 4f in the core, so VASP calculated these cells. The undoped ones are our DFT code's.", "check_against_measurements": "This method missed its check: for six elements, differences between mean shifts were 0.32 V off, where 0.25 was allowed and predicting no change gives 0.44. That supports a large change's direction, and not its size. The other quantities are unchecked. Measured with Gd alone, in other stacks: about −0.35 V from a cap of unknown dose, though +0.11 V without the gate's silicon overlayer (Caraveo-Frescas et al., Applied Physics Letters, 2012). No measured shift was compared for Zr.", "limits": "There is no silicon channel, gate metal or fixed charge, and the layer was put at the interface by hand. The potentials have no explicit long-range electrostatics. PET-MAD's energies favour large dipoles more than r²SCAN's do, so it probably exaggerates differences between layers. The slab's free faces can set its gap. The melt's height is fixed by an assumed volume for each oxide, which the added thickness mostly repeats.", "note": "This is one small glass. Its step scatters from glass to glass by 0.6 to 1.2 V, depending on the layer, so only the mean of many is a prediction. A state's shares are of its weight inside VASP's PAW spheres, and another division would give other shares.", "zero_of_the_shifts": "The blank only adds HfO₂ to HfO₂, which should shift nothing, yet its vacuum step lies 0.26 ± 0.05 V from that of the stack with no layer, for an unknown cause. So the zero of these shifts is unsure by about that much, and those from the blank were mostly more negative than the measured ones. This layer's mean shift is negative from the blank and positive from the stack with no layer, so the calculation doesn't show which way it moves a threshold.", "threshold_shift_of_all_cells_V": {"mean": -0.244, "standard_error": 0.07, "cells": 128, "mean_from_the_stack_with_no_layer": 0.021}, "r2SCAN": {"vacuum_step_hafnia_less_silica_eV": -1.792, "slab_gap_eV": 4.119, "highest_filled_state_shares": {"Si": 0.0, "O": 0.94, "Hf": 0.01, "Gd": 0.05, "Zr": 0.0}, "lowest_empty_state_shares": {"Si": 0.0, "O": 0.14, "Hf": 0.85, "Gd": 0.0, "Zr": 0.01}, "threshold_shift_V": 0.284, "largest_force_left_eV_per_angstrom": 0.096, "dopants": {"Gd": {"effective_coordination_number": 5.38, "oxygen_bond_angstrom": 2.269, "share_of_its_oxygens_on_Si": 0.43, "share_of_its_oxygens_on_Hf": 0.52}, "Zr": {"effective_coordination_number": 5.91, "oxygen_bond_angstrom": 2.146, "share_of_its_oxygens_on_Si": 0.55, "share_of_its_oxygens_on_Hf": 0.64}}, "Si_O_Si_bridges": 41, "oxygens_on_one_Si": 14, "O_O_bonds": 0}, "structure_from_the_learned_potentials": {"cell_angstrom": [10.5, 10.5, 30.0], "elements": "Si O O O O O O Si O Si O O Si O Si Si O O O O O O O Si O Si Si Si O Si O O Si O Si O O O Si Si O O O O O O Si Si O O O O O O Si Si O O O O O Si Si O O O O Si O Si O Si O Hf Hf O Hf Hf Hf O O Hf Hf O O Hf Hf O Hf O O O O O O O Hf O Hf Hf O O O Hf O O O O O O Hf O O Hf O O O Hf O O O Hf O O O Hf O Hf O O O O O O O Hf Hf O Hf Hf O O O O Gd O O O Zr O Gd O O O O O O Gd Zr Gd Gd O Gd O O", "tags": "000101010101000101100110101010011100000101101001111000110010110010111110122221212221221211212122211112212211221111111222222112211121212112212111111111111111111111111", "positions_angstrom": [[4.192, 7.309, 6.596], [10.113, 2.678, 7.272], [5.676, 0.878, 5.474], [4.771, 9.056, 16.058], [7.445, 2.252, 6.98], [4.522, 4.97, 12.421], [2.158, 2.069, 6.751], [4.348, 5.93, 13.746], [2.629, 6.923, 6.369], [0.045, 8.325, 12.352], [1.363, 6.406, 8.697], [2.455, 5.756, 10.967], [7.486, 5.762, 8.931], [6.693, 7.176, 8.818], [5.198, 10.013, 6.294], [8.514, 0.296, 10.146], [8.448, 8.192, 6.73], [7.783, 5.021, 10.334], [9.84, 0.562, 11.091], [10.499, 6.681, 6.329], [5.989, 3.708, 5.607], [3.675, 3.376, 10.505], [10.35, 5.426, 10.673], [3.377, 1.341, 7.547], [8.417, 6.899, 14.927], [1.363, 6.176, 7.069], [7.671, 9.84, 12.669], [5.959, 2.256, 6.357], [5.829, 6.303, 14.403], [1.162, 3.162, 7.433], [6.44, 9.789, 7.315], [9.491, 3.126, 11.367], [1.104, 6.331, 10.283], [7.312, 10.471, 11.202], [8.837, 1.728, 7.577], [5.156, 6.067, 6.237], [8.263, 9.516, 9.133], [6.666, 4.734, 7.977], [5.213, 7.354, 9.435], [10.492, 1.909, 11.794], [4.788, 8.552, 5.69], [3.548, 10.088, 13.753], [4.851, 5.784, 9.922], [4.737, 2.256, 7.457], [5.328, 0.975, 14.929], [1.644, 3.34, 8.988], [6.424, 5.077, 6.383], [6.928, 1.081, 14.894], [6.644, 8.905, 13.506], [0.781, 7.822, 10.928], [2.906, 0.538, 16.011], [8.926, 6.031, 8.247], [8.643, 1.626, 9.185], [3.774, 10.405, 6.963], [4.15, 10.4, 15.244], [9.062, 4.673, 11.266], [4.245, 7.67, 8.194], [7.83, 5.786, 5.882], [4.86, 8.355, 10.617], [1.404, 4.589, 6.746], [0.013, 6.989, 13.28], [9.388, 6.026, 13.917], [8.938, 6.659, 6.737], [8.978, 0.225, 6.965], [9.03, 8.919, 12.423], [2.813, 1.052, 9.044], [0.238, 1.962, 13.376], [2.474, 2.398, 9.989], [1.53, 1.944, 11.198], [3.895, 4.957, 10.932], [7.779, 0.726, 13.538], [8.029, 9.513, 7.523], [1.108, 6.8, 20.113], [9.592, 1.512, 24.099], [4.344, 9.345, 22.998], [0.845, 7.906, 24.522], [6.093, 1.51, 24.099], [0.675, 3.121, 19.071], [9.592, 6.761, 24.098], [0.783, 9.536, 20.907], [2.594, 8.229, 22.705], [7.842, 9.348, 23.001], [2.593, 6.758, 24.095], [4.41, 4.349, 20.875], [0.84, 5.466, 24.464], [0.843, 4.095, 22.996], [9.703, 5.786, 20.397], [7.838, 5.468, 24.471], [2.607, 10.308, 20.266], [9.995, 4.994, 14.999], [7.844, 2.66, 24.525], [9.276, 9.924, 18.838], [6.093, 2.981, 22.71], [7.995, 8.15, 17.065], [7.844, 7.909, 24.526], [4.342, 7.906, 24.524], [7.842, 4.098, 22.999], [2.888, 6.622, 17.94], [7.915, 8.437, 19.131], [6.163, 5.546, 20.431], [7.703, 6.899, 20.391], [2.593, 2.978, 22.704], [4.341, 2.657, 24.524], [4.471, 7.908, 18.052], [7.838, 0.219, 24.474], [9.581, 0.259, 22.514], [6.569, 1.821, 19.46], [1.199, 1.249, 19.689], [0.845, 2.657, 24.523], [2.588, 0.254, 22.513], [2.752, 5.654, 20.278], [0.267, 8.99, 16.836], [7.827, 9.792, 20.826], [5.871, 0.153, 20.355], [10.15, 0.811, 15.548], [9.579, 7.179, 18.765], [8.743, 1.819, 17.498], [0.844, 9.345, 22.997], [9.592, 8.233, 22.71], [6.088, 0.258, 22.514], [0.84, 0.216, 24.466], [4.343, 4.096, 22.996], [2.59, 5.504, 22.512], [5.714, 6.774, 17.002], [8.067, 4.535, 16.901], [6.093, 6.758, 24.098], [6.087, 5.507, 22.512], [7.982, 3.184, 18.794], [2.715, 9.071, 18.686], [9.654, 4.568, 18.829], [4.343, 0.215, 24.469], [6.265, 4.429, 18.774], [6.094, 8.231, 22.71], [4.328, 9.415, 20.97], [9.581, 5.508, 22.513], [9.181, 10.288, 16.835], [9.825, 0.418, 20.454], [9.593, 2.982, 22.71], [2.593, 1.509, 24.096], [1.102, 7.778, 18.16], [4.343, 5.464, 24.468], [7.255, 2.623, 15.242], [7.897, 4.366, 20.837], [0.788, 4.361, 20.866], [1.408, 0.366, 14.441], [2.502, 4.13, 18.985], [8.64, 5.229, 12.732], [4.078, 1.109, 19.844], [6.564, 8.048, 15.37], [6.007, 9.168, 18.902], [2.406, 4.722, 16.648], [0.665, 6.246, 16.917], [1.144, 9.367, 12.864], [7.395, 10.303, 15.859], [4.3, 3.58, 17.005], [3.505, 7.219, 13.37], [3.724, 5.042, 14.944], [4.55, 3.01, 18.996], [9.184, 6.202, 16.812], [5.885, 4.575, 16.042], [9.497, 2.901, 15.617], [4.56, 6.754, 19.859], [3.305, 8.775, 12.08], [0.799, 3.223, 17.082], [9.412, 2.284, 20.006]]}, "structure_after_r2SCAN": {"cell_angstrom": [10.5, 10.5, 30.0], "elements": "Si O O O O O O Si O Si O O Si O Si Si O O O O O O O Si O Si Si Si O Si O O Si O Si O O O Si Si O O O O O O Si Si O O O O O O Si Si O O O O O Si Si O O O O Si O Si O Si O Hf Hf O Hf Hf Hf O O Hf Hf O O Hf Hf O Hf O O O O O O O Hf O Hf Hf O O O Hf O O O O O O Hf O O Hf O O O Hf O O O Hf O O O Hf O Hf O O O O O O O Hf Hf O Hf Hf O O O O Gd O O O Zr O Gd O O O O O O Gd Zr Gd Gd O Gd O O", "tags": "000101010101000101100110101010011100000101101001111000110010110010111110122221212221221211212122211112212211221111111222222112211121212112212111111111111111111111111", "positions_angstrom": [[4.192, 7.309, 6.596], [10.113, 2.678, 7.272], [5.676, 0.878, 5.474], [5.017, 8.81, 16.107], [7.445, 2.252, 6.98], [4.69, 4.91, 12.338], [2.158, 2.069, 6.751], [4.609, 5.719, 13.765], [2.629, 6.923, 6.369], [0.181, 8.275, 12.366], [1.363, 6.406, 8.697], [2.536, 5.739, 10.987], [7.486, 5.762, 8.931], [6.693, 7.176, 8.818], [5.198, 10.013, 6.294], [8.537, 0.287, 10.151], [8.448, 8.192, 6.73], [7.818, 5.045, 10.346], [9.88, 0.561, 11.082], [10.499, 6.681, 6.329], [5.989, 3.708, 5.607], [3.704, 3.348, 10.475], [10.408, 5.435, 10.672], [3.377, 1.341, 7.547], [8.677, 6.751, 14.946], [1.363, 6.176, 7.069], [7.803, 9.702, 12.668], [5.959, 2.256, 6.357], [6.099, 6.1, 14.384], [1.162, 3.162, 7.433], [6.44, 9.789, 7.315], [9.536, 3.116, 11.304], [1.182, 6.309, 10.284], [7.384, 10.41, 11.247], [8.837, 1.728, 7.577], [5.156, 6.067, 6.237], [8.263, 9.516, 9.133], [6.666, 4.734, 7.977], [5.213, 7.354, 9.435], [10.512, 1.91, 11.793], [4.788, 8.552, 5.69], [3.799, 9.873, 13.78], [4.867, 5.764, 9.859], [4.737, 2.256, 7.457], [5.588, 0.698, 15.011], [1.644, 3.34, 8.988], [6.424, 5.077, 6.383], [7.181, 0.829, 14.967], [6.835, 8.729, 13.53], [0.945, 7.804, 10.954], [3.14, 0.341, 16.018], [8.926, 6.031, 8.247], [8.643, 1.626, 9.185], [3.774, 10.405, 6.963], [4.381, 10.142, 15.294], [9.117, 4.667, 11.239], [4.245, 7.67, 8.194], [7.83, 5.786, 5.882], [4.91, 8.313, 10.653], [1.404, 4.589, 6.746], [0.194, 6.912, 13.256], [9.615, 5.901, 13.898], [8.938, 6.659, 6.737], [8.978, 0.225, 6.965], [9.162, 8.814, 12.347], [2.813, 1.052, 9.044], [0.247, 1.987, 13.385], [2.48, 2.389, 9.984], [1.567, 1.948, 11.23], [3.971, 4.915, 10.895], [7.994, 0.546, 13.578], [8.029, 9.513, 7.523], [1.468, 6.461, 20.121], [9.965, 1.217, 24.081], [4.717, 9.051, 22.98], [1.218, 7.612, 24.505], [6.466, 1.216, 24.082], [1.032, 2.814, 19.059], [9.965, 6.467, 24.08], [1.151, 9.226, 20.891], [2.967, 7.934, 22.688], [8.214, 9.054, 22.984], [2.966, 6.463, 24.077], [4.768, 4.046, 20.87], [1.212, 5.171, 24.447], [1.216, 3.8, 22.979], [10.065, 5.463, 20.389], [8.211, 5.173, 24.454], [2.974, 10.005, 20.263], [10.274, 4.86, 14.939], [8.217, 2.366, 24.508], [9.593, 9.681, 18.829], [6.466, 2.686, 22.692], [8.31, 7.894, 17.106], [8.217, 7.615, 24.508], [4.715, 7.612, 24.506], [8.214, 3.803, 22.982], [3.242, 6.318, 17.988], [8.283, 8.145, 19.145], [6.531, 5.226, 20.422], [8.048, 6.568, 20.36], [2.966, 2.684, 22.687], [4.714, 2.362, 24.506], [4.798, 7.62, 18.096], [8.211, -0.076, 24.456], [9.954, -0.036, 22.497], [6.956, 1.492, 19.471], [1.572, 0.954, 19.711], [1.218, 2.362, 24.505], [2.961, -0.041, 22.495], [3.121, 5.344, 20.26], [0.517, 8.613, 16.892], [8.202, 9.463, 20.838], [6.239, -0.171, 20.349], [10.503, 0.512, 15.517], [9.94, 6.901, 18.81], [9.083, 1.54, 17.475], [1.216, 9.05, 22.98], [9.964, 7.938, 22.692], [6.461, -0.037, 22.496], [1.212, -0.079, 24.449], [4.716, 3.801, 22.979], [2.962, 5.209, 22.495], [6.024, 6.54, 16.997], [8.453, 4.332, 16.897], [6.466, 6.464, 24.081], [6.46, 5.212, 22.494], [8.346, 2.864, 18.805], [3.058, 8.766, 18.696], [10.015, 4.246, 18.852], [4.716, -0.079, 24.452], [6.647, 4.113, 18.765], [6.467, 7.937, 22.693], [4.687, 9.108, 20.97], [9.953, 5.213, 22.495], [9.528, 10.005, 16.817], [10.203, 0.114, 20.442], [9.965, 2.688, 22.692], [2.966, 1.214, 24.079], [1.443, 7.466, 18.195], [4.715, 5.17, 24.45], [7.511, 2.37, 15.332], [8.252, 4.043, 20.845], [1.155, 4.036, 20.866], [1.752, 0.459, 14.304], [2.847, 3.821, 18.98], [8.77, 5.17, 12.742], [4.467, 0.746, 19.799], [6.835, 7.825, 15.391], [6.366, 8.844, 18.925], [2.751, 4.44, 16.638], [1.006, 5.937, 16.977], [1.258, 9.321, 12.924], [7.71, 10.04, 15.886], [4.659, 3.304, 16.994], [3.688, 7.002, 13.584], [4.075, 4.689, 14.889], [4.902, 2.688, 18.987], [9.531, 6.006, 16.792], [6.241, 4.322, 16.025], [9.793, 2.681, 15.571], [4.929, 6.431, 19.869], [3.384, 8.492, 12.182], [1.132, 2.924, 17.062], [9.785, 1.966, 19.983]]}, "run_times": ["melt and quench of 2 cells with the learned potential PET-MAD, 64 runs (165 atoms): 2,067 to 12,737 s each on 4 vCPUs (AMD EPYC, Intel Xeon).", "r²SCAN relaxation in VASP, 128 runs (165 atoms): 1,001 to 4,158 s each on 16 vCPUs (AMD EPYC, Intel Xeon).", "HSE06 single point in VASP, 4 runs (165 atoms): 1,374 to 1,859 s each on 16 vCPUs (AMD EPYC, Intel Xeon)."]}